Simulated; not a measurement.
{"material": "amorphous Si₈₀Ti₂₀ oxide", "family": "silicate glasses and oxynitrides", "design": {"base": "Si", "second": "Ti", "second_percent": 20, "third": null, "third_percent": 0, "fourth": null, "fourth_percent": 0, "nitrogen": 0}, "nominal_atomic_percent": {"O": 66.67, "Si": 26.67, "Ti": 6.67}, "method": "One cell of this glass, which learned potentials quenched from the melt and DFT then relaxed. One cell's values scatter about the glass's. Springs kept the hot anions from pairing. So fast a quench leaves more disorder than a real glass has, and the composition may really crystallise or unmix. VASP then calculated the cells in r²SCAN+rVV10 at one k-point, without spin. A cell counts as relaxed if no force is over 0.15 eV/Å. A learned potential proposes how the ions follow a strain or a field, and directions in which it slides are pinned. That can leave one cell's modulus a fifth too high. The moduli are Voigt's averages, an upper bound. Neighbours are counted within 1.32 times the cation's usual distance to its three nearest anions, and their means are over the cations. The mean bond length averages each kind of bond's median. The formation energy is from the elements' crystals and molecules, whose runs had their own cutoff and k-meshes, with no correction. The electrons' responses are plain r²SCAN's. The spectrum is of independent electrons on a finer mesh, with the empty bands raised by HSE06's shift. Tauc's line is fitted where α is 30,000 to 200,000 per cm, and no gap is given where it ends well below the cells' lowest transitions. The index is at 633 nm, from ε∞ in a finite field, with that spectrum's dispersion.", "check_against_measurements": {"summary": "Against measurements on dense films and bulk glasses of oxides and oxynitrides, this method's mean error, and its root-mean-square error in a change, were: density 1% low and 5% (45 cases); Young's modulus 18% low and 21% (29 cases); index 1% high and 3% (34 cases); dielectric constant κ 3% low and 37% (76 cases); Tauc gap 13% low and 23% (31 cases, and 1 with no value). Over amorphous materials of all sorts, they were 1% high and 2% for 50 bond lengths, and 1% high and 13% for 53 coordination numbers. No formation energy or thermal conductivity was compared.", "properties": {"density": {"bar": "met", "least_change_taken_as_resolved": "12%"}, "Young's modulus": {"bar": "missed, with an error in a change of 21% (23% among films), against a bar of 11% and 64% for predicting no change", "least_change_taken_as_resolved": "26%"}, "refractive index": {"bar": "missed, with an error in a change of 4.1% among films, against a bar of 3.5% and 19% for predicting no change", "least_change_taken_as_resolved": "7%"}, "dielectric constant κ": {"bar": "missed, with an error in a change of 37% (45% among films), against a bar of 15% and 90% for predicting no change", "least_change_taken_as_resolved": "57%"}, "Tauc gap": {"bar": "missed, with an error in a change of 23%, against a bar of 9% and 39% for predicting no change", "least_change_taken_as_resolved": "26%"}, "mean bond length": {"bar": "missed, with an error in a change of 2.7% among films, against a bar of 2% and 22% for predicting no change", "least_change_taken_as_resolved": "4%"}, "mean coordination number": {"bar": "missed, with an error in a change of 13% (15% among films), against a bar of 10% and 69% for predicting no change", "least_change_taken_as_resolved": "17%"}}}, "atoms_in_the_cell": {"O": 68, "Si": 27, "Ti": 7}, "density_g_per_cm3": 2.64, "youngs_modulus_gpa": 87.848, "mean_coordination": 4.176, "mean_bond_length_angstrom": 1.678, "formation_energy_ev_per_atom": -3.023, "static_dielectric_constant": 5.849, "refractive_index": 1.651, "tauc_gap_ev": 4.319, "bulk_modulus_gpa": 52.978, "shear_modulus_gpa": 35.896, "electronic_dielectric_constant": 2.662, "hse06_gap_between_levels_at_gamma_ev": 4.691, "failures": [], "structure_from_the_learned_potential": {"cubic_cell_side_angstrom": 11.132, "positions_angstrom": {"O": [[4.234, 7.595, 10.057], [5.636, 4.604, 1.52], [6.496, 8.959, 10.351], [6.761, 1.055, 4.71], [3.629, 9.106, 1.733], [0.034, 2.311, 2.894], [5.131, 8.176, 5.8], [7.771, 1.924, 1.917], [6.087, 10.07, 2.821], [5.023, 1.609, 2.328], [3.714, 3.455, 8.088], [3.153, 0.928, 6.707], [1.156, 4.859, 6.803], [8.436, 2.021, 8.168], [4.9, 1.091, 8.83], [1.877, 7.786, 0.065], [10.069, 0.661, 1.208], [7.819, 3.155, 5.96], [10.227, 7.33, 4.03], [1.674, 0.562, 9.594], [3.447, 5.254, 4.5], [10.946, 7.021, 8.469], [5.375, 2.378, 6.457], [2.498, 7.465, 5.386], [0.391, 8.396, 6.306], [1.502, 2.59, 5.555], [10.492, 4.46, 1.622], [10.267, 0.672, 9.361], [1.363, 0.235, 2.097], [10.069, 6.342, 10.877], [8.039, 5.891, 4.475], [1.319, 0.081, 4.852], [0.602, 0.695, 7.198], [2.355, 5.721, 9.667], [5.706, 6.26, 3.538], [8.135, 1.226, 10.642], [5.821, 2.372, 11.011], [7.961, 10.597, 8.74], [8.613, 10.687, 3.631], [5.846, 5.298, 5.965], [8.82, 8.201, 9.386], [1.5, 6.666, 3.148], [7.952, 8.254, 3.057], [7.39, 9.789, 5.673], [3.873, 5.791, 7.396], [0.871, 2.209, 0.402], [8.02, 10.355, 1.183], [9.062, 0.827, 5.927], [1.414, 9.132, 3.297], [5.323, 10.721, 6.786], [6.299, 3.665, 4.061], [4.614, 0.048, 0.22], [6.563, 6.365, 10.066], [6.653, 8.579, 7.821], [11.123, 4.427, 4.377], [3.497, 10.929, 3.515], [6.443, 4.209, 8.777], [8.681, 6.144, 2.001], [3.317, 2.254, 10.63], [8.216, 4.521, 11.065], [5.717, 7.321, 1.134], [0.225, 9.63, 8.606], [2.196, 8.027, 8.448], [1.314, 3.203, 9.146], [1.854, 4.181, 2.561], [3.569, 6.23, 2.01], [8.701, 5.626, 8.769], [10.304, 3.154, 6.587]], "Si": [[4.664, 0.98, 7.24], [1.926, 10.708, 3.457], [8.784, 6.922, 3.425], [1.784, 2.076, 10.214], [1.679, 1.076, 6.073], [6.55, 5.268, 4.51], [9.377, 5.326, 0.812], [8.684, 0.823, 9.216], [6.065, 9.297, 6.489], [0.301, 1.344, 1.627], [9.641, 6.812, 9.371], [2.663, 7.3, 9.835], [0.269, 3.899, 2.846], [4.669, 1.383, 10.431], [2.607, 5.464, 3.169], [0.442, 0.077, 8.673], [7.983, 0.012, 5.032], [0.443, 3.79, 5.823], [0.682, 8.264, 7.895], [6.518, 2.535, 5.237], [7.509, 9.092, 9.09], [7.665, 9.771, 2.649], [5.242, 6.062, 1.999], [8.979, 2.282, 6.675], [5.716, 7.587, 10.671], [8.483, 0.784, 1.014], [7.464, 5.088, 9.688]], "Ti": [[2.371, 7.991, 1.803], [4.663, 10.892, 2.081], [4.023, 6.657, 5.748], [5.143, 4.341, 7.507], [2.231, 4.547, 8.291], [0.806, 7.84, 4.603], [6.132, 2.772, 1.602]]}}, "structure_relaxed_by_dft": {"cubic_cell_side_angstrom": 11.113, "positions_angstrom": {"O": [[4.237, 7.584, 10.048], [5.635, 4.602, 1.514], [6.495, 8.953, 10.333], [6.756, 1.046, 4.69], [3.638, 9.081, 1.74], [0.037, 2.301, 2.891], [5.128, 8.157, 5.763], [7.747, 1.913, 1.93], [6.074, 10.06, 2.831], [4.999, 1.616, 2.326], [3.681, 3.434, 8.036], [3.138, 0.912, 6.685], [1.161, 4.891, 6.78], [8.429, 2.035, 8.16], [4.883, 1.089, 8.813], [1.872, 7.783, 0.062], [10.048, 0.653, 1.206], [7.795, 3.15, 5.945], [10.211, 7.319, 4.016], [1.682, 0.572, 9.576], [3.449, 5.242, 4.503], [10.933, 6.991, 8.455], [5.361, 2.357, 6.441], [2.492, 7.459, 5.386], [0.394, 8.394, 6.297], [1.5, 2.604, 5.554], [10.487, 4.452, 1.609], [10.249, 0.661, 9.356], [1.369, 0.225, 2.076], [10.03, 6.34, 10.862], [8.028, 5.876, 4.49], [1.294, 0.097, 4.832], [0.589, 0.698, 7.189], [2.385, 5.689, 9.681], [5.698, 6.252, 3.542], [8.116, 1.238, 10.627], [5.821, 2.362, 10.993], [7.937, 10.592, 8.716], [8.613, 10.663, 3.614], [5.825, 5.284, 5.965], [8.809, 8.191, 9.347], [1.506, 6.656, 3.153], [7.929, 8.23, 3.049], [7.387, 9.761, 5.653], [3.873, 5.796, 7.404], [0.87, 2.212, 0.399], [7.993, 10.331, 1.172], [9.051, 0.833, 5.918], [1.414, 9.112, 3.295], [5.313, 10.693, 6.772], [6.278, 3.657, 4.05], [4.59, 0.047, 0.22], [6.558, 6.351, 10.05], [6.634, 8.554, 7.8], [11.109, 4.436, 4.361], [3.492, 10.913, 3.521], [6.416, 4.182, 8.773], [8.654, 6.108, 2.012], [3.316, 2.28, 10.602], [8.197, 4.494, 11.051], [5.727, 7.319, 1.141], [0.25, 9.604, 8.61], [2.205, 7.986, 8.427], [1.298, 3.202, 9.11], [1.865, 4.168, 2.551], [3.57, 6.222, 2.011], [8.679, 5.601, 8.746], [10.283, 3.173, 6.575]], "Si": [[4.648, 0.973, 7.222], [1.919, 10.689, 3.45], [8.762, 6.901, 3.426], [1.781, 2.089, 10.189], [1.663, 1.082, 6.061], [6.536, 5.253, 4.513], [9.356, 5.307, 0.812], [8.668, 0.831, 9.203], [6.058, 9.276, 6.466], [0.301, 1.338, 1.619], [9.617, 6.793, 9.346], [2.671, 7.277, 9.826], [0.276, 3.889, 2.836], [4.656, 1.384, 10.413], [2.612, 5.452, 3.168], [0.445, 0.073, 8.664], [7.982, 0.007, 5.017], [0.444, 3.809, 5.814], [0.687, 8.239, 7.885], [6.497, 2.521, 5.222], [7.496, 9.082, 9.061], [7.649, 9.747, 2.642], [5.241, 6.059, 1.998], [8.964, 2.291, 6.663], [5.72, 7.579, 10.657], [8.462, 0.781, 1.015], [7.446, 5.064, 9.674]], "Ti": [[2.367, 7.983, 1.797], [4.654, 10.878, 2.082], [4.015, 6.652, 5.746], [5.114, 4.345, 7.508], [2.218, 4.55, 8.275], [0.801, 7.826, 4.601], [6.119, 2.767, 1.602]]}}, "run_times": ["melt and quench on the learned potential PET-MAD-S 1.6 (with VASP's single points, to correct its pressure), 6 runs (99 to 102 atoms): 5,680 to 7,002 s each on 4 vCPUs (AMD EPYC, Intel Xeon).", "r²SCAN+rVV10 relaxation in VASP, 6 runs (99 to 102 atoms): 260 to 1,578 s each on 16 vCPUs (AMD EPYC, Intel Xeon).", "r²SCAN response to a field in VASP, 4 runs (99 to 102 atoms): 835 to 1,835 s each on 16 vCPUs (AMD EPYC, Intel Xeon).", "r²SCAN+rVV10 force constants in VASP, 4 runs (99 to 102 atoms): 599 to 1,009 s each on 16 vCPUs (AMD EPYC).", "r²SCAN+rVV10 elastic constants in VASP, 6 runs (99 to 102 atoms): 783 to 1,537 s each on 16 vCPUs (AMD EPYC, Intel Xeon).", "HSE06 levels in VASP, 4 runs (99 to 102 atoms): 143 to 212 s each on 16 vCPUs (AMD EPYC).", "r²SCAN optical spectrum in VASP, 4 runs (99 to 102 atoms): 627 to 891 s each on 16 vCPUs (AMD EPYC).", "r²SCAN response to a field in VASP (again, by damped steps, as the Born charges had missed their sum rule), 2 runs (99 to 102 atoms): 1,043 to 1,167 s each on 16 vCPUs (Intel Xeon)."]}